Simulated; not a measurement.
{"formula": "KHC5O4S2", "space_group": "P2_1/c", "property": "spin–orbit splittings at the band edges", "method": {"name": "r²SCAN with spin–orbit coupling", "program": "dft", "known_error": "In our tests on 11 semiconductors with no atom heavier than tellurium, r²SCAN's split-off energies were typically 5% under the measured ones (in Carrier and Wei, arXiv:cond-mat/0403409), while its gaps are usually too narrow, and its spin splittings have had only one test against measurement (Sakano et al., arXiv:1205.3005)."}, "notes": ["The bands, and so the gap, were made self-consistent with spin–orbit coupling, with no atom moved.", "The crystal has an inversion, which with time reversal keeps every level twofold, so no band's spins are split."], "caution": "The crystal's structure or ground state is in some doubt; see the notes after the results.", "structure": {"cell": {"a": 8.82, "b": 3.884, "c": 23.559, "beta": 109.11}, "sites": [["K", "4e", 0.0815, 0.0369, 0.1837], ["H", "4e", 0.4664, 0.7475, 0.7952], ["C", "4e", 0.2657, 0.5458, 0.8183], ["C", "4e", 0.3433, 0.0276, 0.6468], ["C", "4e", 0.3905, 0.1014, 0.372], ["C", "4e", 0.4474, 0.609, 0.1137], ["C", "4e", 0.4941, 0.0804, 0.9739], ["O", "4e", 0.1235, 0.0342, 0.3113], ["O", "4e", 0.1996, 0.5477, 0.1285], ["O", "4e", 0.3074, 0.7412, 0.7827], ["O", "4e", 0.4042, 0.2259, 0.6931], ["S", "4e", 0.3091, 0.2027, 0.9218], ["S", "4e", 0.3378, 0.6848, 0.5472]], "relaxed_in": "r²SCAN+rVV10", "starting_structure": "a calculated one from the Materials Cloud three-dimensional crystals database, as copied in the data set Massive Atomic Diversity"}, "values": {"r²SCAN_gap_without_the_coupling_eV": 0.99, "r²SCAN_gap_with_the_coupling_eV": 0.99, "valence_top_at": "Γ", "conduction_bottom_at": "Γ", "valence_spin_splitting_meV": 0, "valence_spin_splitting_coefficient_α_eV_Å": 0, "conduction_spin_splitting_meV": 0, "conduction_spin_splitting_coefficient_α_eV_Å": 0}, "ground_state": {"method": "r²SCAN+rVV10", "program": "dft", "energy_above_hull_meV_per_atom": 195, "magnetic_order": "none"}, "notes_on_the_results": {"notes": ["Without the coupling, neither edge is a threefold level that lies clear of the other bands, so no split-off energy is given.", "The remaining notes are on the crystal's structure and ground state.", "At its size, the gap in r²SCAN+rVV10 is typically 20 to 40% too narrow, by our tests, and can be under half the real one."]}, "run_times": {"this_property": ["r²SCAN single point, 2 runs (52 atoms): 17 s (18 k-points) and 61 s (64 k-points) on 16 vCPUs (Intel Xeon).", "r²SCAN single point with band energies, 2 runs (52 atoms, 36 k-points): 37 s (bands at 23 k-points) and 1.7 min (bands at 62 k-points) on 16 vCPUs (Intel Xeon).", "r²SCAN+SOC single point with band energies (52 atoms, 20 k-points, with a search for the band edges over many further k-points): 57 s on 16 vCPUs (Intel Xeon).", "Together these used 73 vCPU-minutes."]}}